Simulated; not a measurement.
{"formula": "FeZrCl6", "space_group": "C2/c", "property": "altermagnetism and spin splitting", "method": {"name": "r²SCAN+U+rVV10 (U = 2.5 eV on Fe)", "program": "dft", "known_error": "Its classing of a given order agreed with a second analysis for all 137 antiferromagnets in our tests, so it is as sure as the calculated order and structure."}, "notes": ["These values belong to the calculated collinear order, which may well not be the real one, and another order would have others.", "In the calculated order, spins are opposed in all of the Fe–Fe pairs at 5.85 Å and in none at 6.28 Å. The real crystal's pattern can be another.", "The remaining notes are on the crystal's structure and ground state.", "The crystal's structure is within 0.1 Å of space group P-31c.", "In our tests on five chlorides and bromides, the gap in r²SCAN with a U was up to 1.5 eV too narrow.", "r²SCAN+U+rVV10 can choose the wrong magnetic order, or give one to a crystal that really has none.", "With a U, an order of the d orbitals can distort a crystal far more than it really does."], "caution": "The crystal's structure or ground state is in some doubt; see the notes after the results.", "structure": {"cell": {"a": 6.286, "b": 10.877, "c": 11.71, "beta": 90.19}, "sites": [["Fe", "4e", 0, 0.0005, 0.25], ["Zr", "4e", 0, 0.3366, 0.25], ["Cl", "8f", 0.1466, 0.1677, 0.3698], ["Cl", "8f", 0.1738, 0.49, 0.3731], ["Cl", "8f", 0.175, 0.1577, 0.8698]], "relaxed_in": "r²SCAN+U+rVV10 (U = 2.5 eV on Fe)", "starting_structure": "a measured one from the Crystallography Open Database"}, "values": {"is_altermagnet": false, "largest_spin_moment_within_a_sphere_μB": 3.61}, "ground_state": {"method": "r²SCAN+U+rVV10", "program": "dft", "energy_above_hull_meV_per_atom": 0, "magnetic_order": "antiferromagnetic", "kind_of_order_is_decided_in_this_method": false}, "notes_on_the_results": {"notes": ["It isn't an altermagnet, since an inversion takes one spin's atoms to the other's, which makes the two spins' bands the same at every k-point. None of the orders that were searched is one.", "The remaining notes are on the crystal's structure and ground state.", "The crystal's relaxation began in space group P-31c with 16 atoms in the primitive cell, and didn't keep that symmetry.", "The magnetic order is undecided, since the lowest states are too close to rank with confidence.", "The gap depends on the order: in r²SCAN+U+rVV10 and on the same k-points, another state, with a net moment of 4.0 μB per formula unit, has a gap that is 0.06 eV narrower."]}}